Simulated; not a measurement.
{"formula": "GaS", "space_group": "P6_3/mmc", "property": "one free layer's structure and bands, and the energy to peel it off the crystal", "method": {"name": "r²SCAN+rVV10, with HSE06 for the gap that is marked so", "program": "dft", "known_error": "In our tests its exfoliation energies lay within the wide scatter of measurements for three crystals and 35% under the one measurement for a fourth, the gaps of 11 monolayers were on average a fifth narrower than tunnelling spectra give on a substrate (which itself narrows them), and the ionisation energies of three dichalcogenides were within 0.15 eV of the usual values on a substrate, so that with the narrow gaps their affinities came out 0.4 to 0.6 eV too large, while wide-gap BN's ionisation energy was 1.5 eV too small. Those tests were all without HSE06."}, "notes": ["The layer's values leave out spin–orbit coupling.", "The shortest contact between the crystal's layers is S–S.", "The layer was relaxed with about 14 Å of vacuum between its images, keeping its symmetry, and wasn't tested for distortions or unstable vibrations. Its cell is converged to about 0.3% by its stress, with any steps made between relaxations in fixed cells.", "The space group and the ground state are the bulk crystal's, as are the sizes of the errors in the later notes, though their warnings about the method hold for the layer too.", "The remaining notes are on the crystal's structure and ground state.", "The gap in r²SCAN+rVV10 is typically 20 to 30% too narrow, by our tests."], "caution": "Some of these results are doubtful; see the notes after them.", "values": {"exfoliation_energy_meV_per_Å2": 14.9, "exfoliation_energy_meV_per_atom": 41, "exfoliation_energy_from_a_better_stacking_meV_per_Å2": 15.2, "layer_band_gap_eV": 2.79, "layer_gap_is_direct": false, "layer_least_direct_gap_eV": 3.24, "layer_valence_top_at": "a point 0.2 of the way from Γ to K", "layer_conduction_bottom_at": "M", "layer_band_gap_hse06_eV": 3.26, "layer_ionisation_energy_eV": 6.49, "layer_electron_affinity_eV": 3.7, "layer_magnetic_order": "none", "layer_thickness_between_outermost_nuclei_Å": 4.58, "layer_strain_when_freed_percent": 0.0, "layer_spacing_in_the_crystal_Å": 7.75, "shortest_contact_between_layers_Å": 3.79}, "structure": {"free_layer": {"layer_group_in_its_standard_setting": "p-6m2", "cell": {"a": 3.581, "b": 3.581, "gamma": 120.0}, "columns": ["element", "x", "y", "height_Å"], "atoms": [["Ga", 0.0, 0.0, -1.219], ["Ga", 0.0, 0.0, 1.219], ["S", 0.6667, 0.3333, -2.291], ["S", 0.6667, 0.3333, 2.291]], "relaxed_in": "r²SCAN+rVV10"}, "bulk_crystal": {"cell": {"a": 3.581, "c": 15.507}, "sites": [["Ga", "4e", 0, 0, 0.1714], ["S", "4f", "1/3", "2/3", 0.1024]], "relaxed_in": "r²SCAN+rVV10", "starting_structure": "a calculated one from the Materials Project"}}, "ground_state": {"method": "r²SCAN+rVV10", "program": "dft", "energy_above_hull_meV_per_atom": 0, "magnetic_order": "none"}, "notes_on_the_results": {"notes": ["By an estimate from runs of rigid layers, the crystal would gain 0.3 meV/Å² by sliding its layers to another stacking.", "Where the edges lie is less sure than the gap, since other valleys may come close.", "In HSE06, by the DFT code, at the same positions and without spin–orbit coupling, the layer's gap is 3.26 eV, indirect by 0.49 eV. The crystal's gap in HSE06 is 2.40 eV."]}, "run_times": {"this_property": ["r²SCAN+rVV10 single point, 6 runs: from 6 s to 18 s (both of those: 8 atoms, 98 k-points) on 4 vCPUs, summing to 66 s.", "r²SCAN+rVV10 relaxation in a fixed cell, 2 runs (4 atoms, 49 k-points, cell with vacuum): 12 s (3 steps) and 18 s (4 steps) on 4 vCPUs.", "r²SCAN+rVV10 single point with band energies, 2 runs (4 atoms, 49 k-points, cell with vacuum): 14 s (bands at 54 k-points) and 14 s (bands at 39 k-points) on 4 vCPUs (Intel Xeon).", "HSE06 single point with band energies, 3 runs (98 k-points): from 24 s (8 atoms, bands at 1 k-point) to 53 s (4 atoms, bands at 5 k-points, cell with vacuum) on 16 vCPUs (AMD EPYC), summing to 2.0 min.", "Together these used 40 vCPU-minutes."]}}